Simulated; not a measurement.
{"formula": "Rh2CuSn", "space_group": "Fm-3m", "property": "relaxed structure and ground state", "method": {"name": "PBEsol", "program": "VASP 6.6.1", "in_general": "The crystal is relaxed with density functional theory in VASP, a plane-wave PAW code, using PBEsol, a GGA functional, with spin. DFT starts from a learned potential's guess (PET-MAD or PET-OMat) where that lies near the starting structure, and from the starting structure too where the guess goes far. A few collinear magnetic orders are tried wherever a moment survives, and the relaxation keeps the starting symmetry unless such an order lowers it. All this is at 0 K, for perfectly ordered crystals, without zero-point energy, spin–orbit coupling, a Hubbard U or long-range dispersion forces. VASP gives the energies, forces and stresses, and our own optimiser moves the atoms and the cell, with the stress corrected for the finite cutoff."}, "values": {"volume_Å3_per_atom": 14.38, "density_g_per_cm3": 11.2, "formation_energy_eV_per_atom": -0.348, "band_gap_eV": 0.0, "magnetic_order": "none"}, "structure": {"cell": {"a": 6.128}, "sites": [["Rh", "8c", 0.25, 0.25, 0.25], ["Cu", "4a", 0, 0, 0], ["Sn", "4b", 0.5, 0.5, 0.5]], "relaxed_in": "PBEsol", "starting_structure": "a measured one from the Crystallography Open Database", "before_relaxation": {"space_group": "Fm-3m", "cell": {"a": 6.146}, "sites": [["Rh", "8c", 0.25, 0.25, 0.25], ["Cu", "4a", 0, 0, 0], ["Sn", "4b", 0.5, 0.5, 0.5]]}}, "measured": ["Measured at an unlisted temperature: a = 6.146 Å (Suits, Solid State Communications 18, 423, 1976; COD 1525353). The relaxed volume is 0.9% smaller."], "notes_on_the_results": {"notes": ["Relaxed Rh₂CuSn: space group Fm-3m, 4 atoms in the primitive cell, 14.38 Å³ per atom, 11.20 g/cm³", "Neighbours: Rh has 4 Sn at 2.65 Å, 4 Cu at 2.65 Å and 6 Rh at 3.06 Å. Cu has 8 Rh at 2.65 Å and 6 Sn at 3.06 Å. Sn has 8 Rh at 2.65 Å and 6 Cu at 3.06 Å.", "Formation energy: −0.348 eV per atom, from fcc Rh (space group Fm-3m), fcc Cu (space group Fm-3m) and white Sn (space group I4_1/amd; PBEsol puts this form 30 meV per atom lower than grey Sn).", "Magnetism: no moments. No lower state came from starting with parallel spins.", "Band gap (PBEsol): none, so it is a metal. The density of states at the Fermi level, averaged over about 0.1 eV, is 0.41 per eV per atom."]}, "run_times": {"this_calculation": ["VASP, PBEsol single point, 3 runs (4 atoms, light settings): from 11 s (432 k-points) to 16 s (432 k-points, spin-polarised) on 16 vCPUs, summing to 41 s.", "The learned potential PET-OMat, finite-difference Hessian to precondition DFT's relaxation, 2 runs (4 atoms): 8 s each on 4 vCPUs (Intel Xeon).", "VASP, PBEsol relaxation, 2 runs (4 atoms): 41 s (12×12×12 k-mesh, 3 steps) and 42 s (7×7×7 k-mesh, 4 steps) on 16 vCPUs (AMD EPYC).", "VASP, PBEsol single point with band energies (4 atoms, 9×9×9 k-mesh, bands at 72 k-points): 22 s on 16 vCPUs (AMD EPYC).", "Together these used 40 vCPU-minutes."]}}